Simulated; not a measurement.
{"formula": "Mg2Rh5Si2As", "space_group": "P4/mbm", "property": "optical response and colour of a metal", "method": {"name": "r²SCAN", "program": "dft", "known_error": "In our tests on 21 metals, its reflectance near 633 nm missed the measured one by 4 percentage points in the median, but by 19 to 28 in copper, TiN and AuAl₂, and in an earlier test by 38 in VN."}, "notes": ["The spectrum is that of independent particles, without local fields or spin–orbit coupling. The free electrons' damping isn't calculated, but taken as 0.1 eV. The transitions between bands are smeared by 0.1 eV, and their lifetimes, which would smooth peaks and dips, are left out.", "A reflectance is a flat surface's at normal incidence, and the colour is that of its mirror reflection in daylight. They and ε are means over polarisations. The film is free-standing and has that mean ε, and the sunlight is AM1.5G. The sphere is far smaller than the wavelength, and a value for a range is a mean over photon energy.", "The lowest plasmon is taken as the first energy at which ε₁ rises through zero with an ε₂ under 2, or under 5 if that zero is sharp. The strongest peak of energy loss can lie far higher. Over 8 eV ε₁ often grazes zero, so the plasmon can be many eV wide, and another zero could have counted. Its energy hasn't been tested against measurement."], "values": {"unscreened_plasma_energy_of_free_electrons_eV": 3.32, "least_unscreened_plasma_energy_over_polarisations_eV": 2.17, "polarisation_of_plasmon_and_onset": "along c", "lowest_plasmon_eV": 19.5, "interband_onset_eV": null, "reflectance_percent": {"450 nm": 53, "550 nm": 56, "633 nm": 54, "650 nm": 54}, "permittivity_at_633_nm": {"ε1": 2.2, "ε2": 22}, "interband_ε2": {"0.5 eV": 60, "0.75 eV": 39, "1 eV": 36, "1.25 eV": 31, "1.5 eV": 24, "2 eV": 22, "3 eV": 12, "5 eV": 8.1}, "colour_CIELAB": {"L*": 79, "a*": -2, "b*": 3, "C*": 3}, "sunlight_absorbed_by_an_opaque_piece_percent": 43, "daylight_through_a_10_nm_film_percent": 23, "width_of_hyperbolic_range_eV": 0.0, "absorption_of_a_small_sphere_in_water_um2_per_um3": {"400 to 700 nm": 16, "700 to 1350 nm": 4.8}, "mean_interband_ε2_from_800_to_2500_nm": 36}, "structure": {"cell": {"a": 9.373, "c": 3.344}, "sites": [["Mg", "4g", 0.1705, 0.6705, 0], ["Rh", "2c", 0, 0.5, 0.5], ["Rh", "8j", 0.075, 0.2047, 0.5], ["Si", "4g", 0.3712, 0.8712, 0], ["As", "2a", 0, 0, 0]], "relaxed_in": "r²SCAN", "starting_structure": "a calculated one from the Alexandria database"}, "ground_state": {"method": "r²SCAN", "program": "dft", "energy_above_hull_meV_per_atom": 82, "magnetic_order": "none"}, "notes_on_the_results": {"notes": ["The free electrons' plasma energy is 3.32 eV (2.2 across c and 4.9 along c). The plasmon is given for light polarised along c, where the crystal conducts best. That polarisation's ε₁ first rises through zero at 3.93 eV, but with an ε₂ of 7.7 that is too damped to count as a plasmon. The lowest zero that is sharp, or has little loss, is the plasmon at 19.50 eV.", "For light polarised along c, the ε₂ of the transitions between bands is already over 1 at 0.3 eV, the lowest energy that is looked at, so no onset is given. A clear window, in which it stays under 1 just above the plasmon, is looked for only where the plasmon lies under 5 eV.", "At 633 nm, by axis, ε is 6.6 + 21i across c and −6.6 + 23i along c. Depending on the polarisation, it reflects 50% across c and 62% along c, a contrast of 12 points.", "The absorption of a small sphere of it in water has no strong, clear peak between 0.5 and 5 eV, but rises to 49 μm² per μm³ by 5 eV. The sphere's plasmon needs ε₁ near −3.5 and a small ε₂.", "From 0.3 eV, the lowest energy that is looked at, to 2.54 eV, ε₁ is negative for one polarisation and positive for another, and that is the widest of several such stretches. But to count as hyperbolic it has to be larger in size than ε₂ in both, and no such range is 0.05 eV wide. Within that stretch it comes nearest at 1.80 eV, where ε is 7.7 + 19i across c and −10 + 24i along c."]}, "run_times": {"this_property": ["r²SCAN single point with independent-particle optics (20 atoms, 224 k-points, 112-point k-mesh for the optics, 272 bands, k·p interpolation between the k-points): 5.9 min on 4 vCPUs (Intel Xeon)."]}}